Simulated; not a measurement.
{"formula": "SrEuAu2Sb2", "space_group": "P-3m1", "property": "Bader charges", "method": {"name": "r²SCAN+rVV10, with Bader's analysis of the density", "program": "our DFT code", "known_error": "In our tests on over 100 crystals, our DFT code's and VASP's mean charges of an element differed by 0.01 e in the median, and by about 0.3 e at most, in perchlorates, where our DFT code's match a calculation with all the electrons."}, "notes": ["A Bader charge is not an oxidation state: in a salt it's usually smaller, and in an alloy it also counts how the atoms share the space.", "Our own script averages the atoms' charges, and gives any maximum of the density on a bond between two like atoms of a non-metal or metalloid to those atoms.", "Electrons between the atoms, as in an electride, count as an atom's unless the density has a maximum there.", "The values leave out spin–orbit coupling.", "The remaining notes are on the crystal's structure and ground state.", "r²SCAN can make the volume of a compound of divalent Eu 5% too small."], "caution": "The crystal's structure or ground state is in some doubt; see the notes after the results.", "structure": {"cell": {"a": 4.687, "c": 8.514}, "sites": [["Sr", "1a", 0, 0, 0], ["Eu", "1b", 0, 0, 0.5], ["Au", "2d", "1/3", "2/3", 0.2634], ["Sb", "2d", "1/3", "2/3", 0.7461]], "relaxed_in": "r²SCAN+rVV10", "starting_structure": "a calculated one from the Open Quantum Materials Database"}, "values": {"mean_charges_e": {"Sr": 1.45, "Eu": 1.4, "Au": -0.89, "Sb": -0.54}, "mean_basin_volumes_Å3": {"Sr": 19.7, "Eu": 20.6, "Au": 28.7, "Sb": 32.1}}, "ground_state": {"method": "r²SCAN+rVV10", "program": "our DFT code", "energy_above_hull_meV_per_atom": 1, "magnetic_order": "ferromagnetic", "kind_of_order_is_decided_in_this_method": false}, "notes_on_the_results": {"notes": ["The remaining notes are on the crystal's structure and ground state.", "The magnetic order is undecided, since the lowest states are too close to rank with confidence.", "r²SCAN puts europium's filled 4f states too high, which often closes a gap, and then makes its magnetic order unreliable. In that functional the crystal's electrons nearly fill whole bands, so the real one may well be a semiconductor.", "Spin–orbit coupling takes the ground state's density of states at the Fermi level from 0.11 to 0.14 per eV per atom.", "r²SCAN+rVV10 can choose the wrong magnetic order in a metal."]}, "run_times": {"this_property": ["Our DFT code, r²SCAN+rVV10 single point with Bader charges (6 atoms, 648 k-points, spin-polarised): 30 s on 16 vCPUs (Intel Xeon)."]}}